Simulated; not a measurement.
{"formula": "CoO2", "space_group": "C2/m", "property": "magnetic ground state among collinear orders", "method": {"name": "r²SCAN+U (U = 2.3 eV on Co)", "program": "dft", "known_error": "On oxides and halides with a U in our tests, it told rightly whether a magnet has a net moment or is an antiferromagnet in 158 of 184, missed measured ordered moments by 0.3 μB on average, and gave an order to 10 of 11 that really have none. Its competing phases and elements may have used any of our builds. Put on one zero, their energies agreed within 0.13 meV per atom in nine of ten, but about one magnetic run in fifty ended in another state."}, "notes": ["The moments are spins alone, and a site's is that within a sphere whose radius is about 0.4 of its atom's shortest bond.", "A label such as Co2 counts that element's sites, in the structure's order.", "In our tests on oxides, the gap in r²SCAN with a U missed measured ones by 0.5 eV on average, and was about as often too wide as too narrow."], "caution": "Some of these results are doubtful; see the notes after them.", "values": {"magnetic_order": "antiferromagnetic", "kind_of_order_is_decided_in_this_method": true, "net_moment_μB_per_formula_unit": 0.0, "site_moments_μB": {"Co2": [0.88, -0.88], "Co1": [0.84, -0.84], "O4": [0.11, -0.11], "O1": [0.1, -0.1], "O3": [0.06, -0.06], "O2": [0.09, -0.09]}, "list_of_orders": [{"order": "the ground state's order (spins opposed in all of the Co–Co pairs at 2.81 Å, none at 2.85 Å and half at 3.31 Å)", "energy_meV_per_magnetic_atom": -8.9}, {"order": "spins opposed in all of the Co–Co pairs at 2.81 Å, none at 2.85 Å and none at 3.31 Å", "energy_meV_per_magnetic_atom": -8.6}, {"order": "spins opposed in half of the Co–Co pairs at 2.81 Å, none at 2.85 Å and half at 3.31 Å", "energy_meV_per_magnetic_atom": -4.5}, {"order": "spins opposed in half of the Co–Co pairs at 2.81 Å, all at 2.85 Å and half at 3.31 Å", "energy_meV_per_magnetic_atom": -4.1}, {"order": "parallel spins", "energy_meV_per_magnetic_atom": 0}]}, "structure": {"cell": {"a": 13.177, "b": 2.846, "c": 9.238, "beta": 133.54}, "sites": [["Co", "4i", 0.1486, 0, 0.4803], ["Co", "4i", 0.3363, 0, 0.182], ["O", "4i", 0.0408, 0, 0.7162], ["O", "4i", 0.2924, 0, 0.9439], ["O", "4i", 0.3402, 0, 0.6413], ["O", "4i", 0.3478, 0, 0.3879]], "relaxed_in": "r²SCAN+U (U = 2.3 eV on Co)", "starting_structure": "a calculated one from the Materials Project"}, "ground_state": {"method": "r²SCAN+U", "program": "dft", "energy_above_hull_meV_per_atom": 159}, "notes_on_the_results": {"notes": ["By their coarse meshes of k-points, the list's energies can be several meV off.", "The crystal's relaxation began in space group I4/m with 12 atoms in the primitive cell, and didn't keep that symmetry.", "Another structure of this formula, one from our own calculations in space group Pnnm, lies 30 meV per atom below the crystal.", "Spins are opposed in all of the Co1–Co1 pairs at 2.82 Å and in all of the Co2–Co2 pairs at 2.82 Å. The spins form alternating (1 0 −1) layers, 1.6 to 3.0 Å apart.", "This is the lowest state found from 16 collinear starts. The list's distances and energies, per Co, are from rougher runs with fewer k-points, on the structure relaxed from parallel spins. With the two compared states relaxed and with the full k-points, this state lies 10.9 meV per Co below parallel spins. The list leaves out further states, from −4.0 up.", "The electrons with a U may settle in several states, and this is the lowest that a search found in this cell."]}}